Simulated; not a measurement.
{"formula": "Mo2Rh3Ir3", "space_group": "Pm", "property": "relaxed structure and formation energy", "method": {"name": "r²SCAN", "program": "dft", "known_error": "On alloys and other crystals with few anions or none in our tests, it missed measured formation enthalpies by 0.05 eV per atom and volumes by 1.5% on average. Its competing phases and elements may have used any of our builds. Put on one zero, their energies agreed within 0.13 meV per atom in nine of ten, but about one magnetic run in fifty ended in another state."}, "notes": ["A learned potential took the relaxation's first steps, and DFT finished it. No distortion of lower symmetry was looked for, except any that an order of spins or orbitals brings, so the crystal may be unstable against one.", "The values with spin–orbit coupling rest on a further run, with no atom moved. All the others leave it out.", "The hull is built from a list of measured and predicted phases of these elements, in the same method. Most of those were relaxed by a learned potential and then loosely by DFT, which in a few left the potential's cell as it was.", "In our tests the cohesive energies of 22 transition metals missed by 0.4 eV per atom on average, and a compound carries its elements' errors in proportion.", "The states at the Fermi level are averaged over about 0.1 eV.", "A label such as Mo1 counts that element's sites, in the structure's order.", "The formation energy is relative to bcc Mo, fcc Rh and fcc Ir."], "structure": {"cell": {"a": 5.471, "b": 4.365, "c": 5.481, "beta": 119.86}, "sites": [["Mo", "1a", 0, 0, 0], ["Mo", "1b", 0.3342, 0.5, 0.6709], ["Rh", "1a", 0.002, 0, 0.5006], ["Rh", "1a", 0.5006, 0, 0.501], ["Rh", "1b", 0.8355, 0.5, 0.1712], ["Ir", "1a", 0.5028, 0, 0.0032], ["Ir", "1b", 0.3367, 0.5, 0.1723], ["Ir", "1b", 0.8339, 0.5, 0.6694]], "relaxed_in": "r²SCAN", "before_relaxation": {"source": "a calculated one from the Open Quantum Materials Database", "space_group": "Pm", "cell": {"a": 5.513, "b": 4.397, "c": 5.52, "beta": 119.88}, "sites": [["Mo", "1a", 0, 0, 0], ["Mo", "1b", 0.3343, 0.5, 0.6704], ["Rh", "1a", 0.0021, 0, 0.5007], ["Rh", "1a", 0.5006, 0, 0.501], ["Rh", "1b", 0.8351, 0.5, 0.1705], ["Ir", "1a", 0.5024, 0, 0.0025], ["Ir", "1b", 0.3366, 0.5, 0.1718], ["Ir", "1b", 0.8339, 0.5, 0.6693]]}}, "values": {"formation_energy_eV_per_atom": -0.32, "energy_above_hull_meV_per_atom": 1, "cohesive_energy_eV_per_atom": 6.44, "band_gap_eV": 0.0, "states_at_fermi_level_per_eV_per_atom": 0.68, "unenhanced_sommerfeld_coefficient_mJ_per_K2_per_mol_of_atoms": 1.6, "density_g_per_cm3": 15.76, "volume_Å3_per_atom": 14.19, "magnetic_order": "none", "formation_energy_with_spin_orbit_eV_per_atom": -0.32, "band_gap_with_spin_orbit_eV": 0.0, "states_at_fermi_level_with_spin_orbit_per_eV_per_atom": 0.68, "dimensions_of_bonding": 3, "is_polar": true, "nearest_neighbours_Å": {"Rh–Ir": 2.68, "Mo–Ir": 2.69, "Rh–Rh": 2.69}, "neighbours": {"Mo1 and Mo2": "6 Ir at 2.69 to 2.74 Å and 6 Rh at 2.69 to 2.75 Å [anticuboctahedron]", "Rh1": "4 Rh (2 at 2.69, 1 at 2.73 and 1 at 2.74 Å), 4 Mo (2 at 2.69 and 2 at 2.74 Å) and 4 Ir (2 at 2.70, 1 at 2.73 and 1 at 2.75 Å) [anticuboctahedron]", "Rh2": "6 Ir at 2.68 to 2.75 Å, 4 Mo (2 at 2.70, 1 at 2.74 and 1 at 2.75 Å) and 2 Rh at 2.73 and 2.74 Å [anticuboctahedron]", "Rh3": "2 Rh at 2.69 Å, 6 Ir at 2.69 to 2.75 Å and 4 Mo (2 at 2.70, 1 at 2.74 and 1 at 2.75 Å) [anticuboctahedron]", "Ir1 and Ir3": "6 Rh at 2.69 to 2.75 Å, 4 Mo at 2.69 to 2.74 Å and 2 Ir at 2.70 to 2.76 Å [anticuboctahedron]", "Ir2": "4 Rh (2 at 2.68, 1 at 2.73 and 1 at 2.74 Å), 4 Ir (2 at 2.70, 1 at 2.73 and 1 at 2.76 Å) and 4 Mo (2 at 2.70 and 2 at 2.74 Å) [anticuboctahedron]"}, "shortest_distances_of_other_pairs_Å": {"Mo–Mo": 3.83}, "lowest_mixture_of_other_formulas": [{"formula": "MoRhIr2", "space_group": "Ama2", "share_of_atoms": 0.5, "formation_energy_eV_per_atom": -0.337, "structure_is_from": "OQMD"}, {"formula": "MoRh2Ir", "space_group": "Ama2", "share_of_atoms": 0.5, "formation_energy_eV_per_atom": -0.305, "structure_is_from": "OQMD"}], "energy_above_that_mixture_meV_per_atom": 1}, "notes_on_the_results": {"notes": ["Another structure of this formula, one from OQMD in space group Amm2, lies 3 meV per atom below the crystal, which counts as a tie, and has nearly the same volume.", "No lower state came from starting with parallel or opposed spins."]}, "run_times": {"relaxation_and_ground_state": ["The learned potential PET-MAD, first guess at the structure, which DFT may not use (8 atoms): 13 s on 4 vCPUs (AMD EPYC).", "r²SCAN single point, 9 runs (8 atoms): from 22 s (288 k-points, light settings) to 70 s (288 k-points, spin-polarised, light settings) on 4 vCPUs (Intel Xeon), summing to 5.7 min.", "r²SCAN single point, 3 runs: from 10 s (8 atoms, 900 k-points) to 34 s (16 atoms, 168 k-points, spin-polarised, light settings) on 16 vCPUs, summing to 59 s.", "r²SCAN relaxation, 2 runs (8 atoms): 23 s (900 k-points, 4 steps) and 29 s (320 k-points, 5 steps) on 16 vCPUs (Intel Xeon).", "r²SCAN single point with band energies (8 atoms, 441 k-points, bands at 542 k-points): 16 s on 16 vCPUs (AMD EPYC).", "r²SCAN single point with density of states (8 atoms, 189 k-points, 1,512-point k-mesh for the density of states): 26 s on 16 vCPUs (Intel Xeon).", "r²SCAN+SOC single point with density of states (8 atoms, 189 k-points, 1,512-point k-mesh for the density of states): 94 s on 16 vCPUs (Intel Xeon).", "Together these used 90 vCPU-minutes."]}}